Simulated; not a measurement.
{"formula": "Nb5Mn4P4", "space_group": "I4/m", "property": "electric field gradients and quadrupole couplings", "method": {"name": "r²SCAN", "program": "dft", "known_error": "In our tests on 74 crystals, none a known magnet or with a U, 83 quadrupole couplings lay typically 10% from the measured ones, but small ones can be far off, and in four salts with nearly degenerate d orbitals Fe's Mössbauer splittings were mostly 1.6 to 3 times too large."}, "notes": ["The gradients are for atoms at rest. Vzz is the tensor's principal value of largest size. A coupling is the size of eQVzz/h, for the isotope's tabulated quadrupole moment Q (Stone, IAEA, INDC(NDS)-0833, 2021). A site's number counts its element's sites in the structure's order.", "The remaining notes are on the crystal's structure and ground state.", "r²SCAN can give a metal moments that are too large, or that the real one lacks, and can choose the wrong order."], "caution": "Some of these results are doubtful; see the notes after them.", "structure": {"cell": {"a": 10.09, "c": 3.522}, "sites": [["Nb", "2a", 0, 0, 0], ["Nb", "8h", 0.301, 0.3722, 0], ["Mn", "8h", 0.102, 0.5799, 0], ["P", "8h", 0.0588, 0.2523, 0]], "relaxed_in": "r²SCAN", "starting_structure": "a guess, made by putting other elements into another crystal's structure, and relaxing or resizing it with learned potentials"}, "values": {"sites": {"Nb1": {"Vzz_1e21_V_per_m2": -2.65, "asymmetry": 0.45, "Vzz_axis": "along c", "isotope": "93Nb", "quadrupole_coupling_size_MHz": 20.5, "highest_NQR_line_MHz": 3.36}, "Nb2": {"Vzz_1e21_V_per_m2": -2.6, "asymmetry": 0.73, "Vzz_axis": "at right angles to c", "isotope": "93Nb", "quadrupole_coupling_size_MHz": 20.1, "highest_NQR_line_MHz": 3.2}, "Mn": {"Vzz_1e21_V_per_m2": 1.34, "asymmetry": 0.27, "isotope": "55Mn", "quadrupole_coupling_size_MHz": 10.7, "highest_NQR_line_MHz": 3.16}, "P": {"Vzz_1e21_V_per_m2": 1.66, "asymmetry": 0.62}}}, "ground_state": {"method": "r²SCAN", "program": "dft", "energy_above_hull_meV_per_atom": 8, "magnetic_order": "antiferromagnetic"}, "notes_on_the_results": {"notes": ["By Löwdin's projections, Nb1's d orbitals hold 4.39 electrons, and dxy + dx²−y² − (dxz + dyz)/2 − dz² is −0.02, with z along the axis of Vzz; Nb2's d orbitals hold 4.48 electrons, and dxy + dx²−y² − (dxz + dyz)/2 − dz² is −0.06, with z along the axis of Vzz. These counts move charge from anions to cations, so they compare only between sites with like neighbours, and to about 0.03 electron. A positive imbalance makes Vzz more positive, but uneven p orbitals, which aren't counted, often outweigh it.", "At Mn and P, a coarser mesh of k-points may change the gradient by up to a quarter, or by 0.04 × 10²¹ V/m² where it is small.", "The gradients are those of the magnetic state, whose order, uneven filling of the orbitals or slight distortion can give a site a gradient or an asymmetry that the structure's symmetry forbids. Where it makes a site's atoms differ, the largest is given. Vzz runs from −2.60 to −2.38 at Nb2 and from +1.54 to +1.66 at P. An NQR line leaves out the hyperfine field of that order, which would split it.", "The remaining notes are on the crystal's structure and ground state.", "In its magnetic order, a distortion strains the crystal by up to 0.5% and shifts atoms by up to 0.03 Å, which is averaged out in the structure that is given."]}, "run_times": {"this_property": ["r²SCAN single point with electric field gradients, 2 runs (26 atoms, spin-polarised): 67 s (160 k-points) and 3.0 min (300 k-points) on 16 vCPUs (AMD EPYC).", "r²SCAN single point (26 atoms, 300 k-points, spin-polarised): 3.8 min on 16 vCPUs (AMD EPYC).", "Together these used 2.1 vCPU-hours."]}}